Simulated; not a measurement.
{"formula": "WP2O7", "space_group": "Pa-3", "property": "lattice thermal conductivity", "of": {"temperature_K": 300}, "method": {"name": "harmonic phonons by finite displacements in r²SCAN+U", "program": "Our DFT code for the forces and phonopy 4.13 for the interpolation, with our own scripts for the force constants and sums", "known_error": "In our tests of r²SCAN, 11 of 136 crystals with a measured structure had an imaginary mode, and in 7 crystals whose lowest mode was at 20i to 73i cm⁻¹, VASP's lay within 9 cm⁻¹ of it."}, "notes": ["Its magnetic state has less symmetry than its space group, as has any distortion that comes with it, which can split modes, and where it makes two kinds of one named point, the softer is listed.", "The values leave out spin–orbit coupling.", "The remaining notes are on the crystal's structure and ground state.", "A real form can lie above another if it is made at high pressure or temperature. DFT can also misrank two forms, as r²SCAN puts rutile above anatase, and hcp Co above bcc.", "The gap in r²SCAN+U may be too narrow, but a U on Mo or W can also open a gap in a crystal that is really a metal.", "The magnetic orders were compared without spin–orbit coupling, which is strong on W, and can change which is lowest.", "r²SCAN+U can choose the wrong magnetic order, or give one to a crystal that really has none."], "caution": "Some of these results are doubtful; see the notes after them.", "structure": {"cell": {"a": 8.292}, "sites": [["W", "4a", 0, 0, 0], ["P", "8c", 0.39, 0.39, 0.39], ["O", "4b", 0.5, 0.5, 0.5], ["O", "24d", 0.0547, 0.7183, 0.4094]], "relaxed_in": "r²SCAN+U (U = 3 eV on W)", "starting_structure": "a calculated one from the Materials Project"}, "values": {"conductivity_W_per_m_K": null}, "ground_state": {"method": "r²SCAN+U", "program": "our DFT code", "energy_above_hull_meV_per_atom": 38, "magnetic_order": "antiferromagnetic"}, "notes_on_the_results": {"notes": ["No conductivity was calculated, since the Boltzmann equation needs every phonon to be real.", "There are imaginary modes at 8 of the 8 wavevectors that were calculated. The lowest calculated mode is 181i cm⁻¹ at R. It has 94% of its kinetic energy on O. O moves furthest. So the crystal would distort at 0 K, unless zero-point motion prevents it. Heat can make such a structure stable, which harmonic phonons can't show.", "The remaining notes are on the crystal's structure and ground state.", "The crystal lies 38 meV per atom above another structure of this formula, one from the Materials Project in space group P2_1."]}, "run_times": {"this_property": ["Our DFT code, r²SCAN+U single point, 143 runs (spin-polarised): from 56 s (40 atoms, 4×4×4 k-mesh) to 6.1 min (80 atoms, 32 k-points) on 16 vCPUs (AMD EPYC), summing to 8.7 h.", "Our DFT code, PBEsol+U single point, 5 runs (40 atoms, spin-polarised): from 13 s (3×3×3 k-mesh) to 41 s (96 k-points) on 16 vCPUs (AMD EPYC), summing to 1.9 min.", "Our DFT code, PBEsol+U search for the lowest filling of the orbitals, 2 runs (40 atoms, 4 k-points, spin-polarised, light settings): 3.2 to 4.9 min each on 4 vCPUs (AMD EPYC).", "Our DFT code, PBEsol+U relaxation, 2 runs (40 atoms, 3×3×3 k-mesh, spin-polarised): 80 s (15 steps) and 1.7 min (18 steps) on 16 vCPUs (AMD EPYC).", "Our DFT code, PBEsol+U single point with band energies, 2 runs (40 atoms, 96 k-points, spin-polarised): 50 s (bands at 24 k-points) and 59 s (bands at 56 k-points) on 16 vCPUs (AMD EPYC).", "Our DFT code, PBEsol+U DFPT permittivity and Born charges with their ground state (40 atoms, 36 k-points, 144-point k-mesh for the field's response in a reduced basis, spin-polarised): 9.9 min on 16 vCPUs (AMD EPYC).", "phonopy, phonon spectrum and thermal properties from given force constants (40 atoms): 22 s on 4 vCPUs (Intel Xeon).", "phonopy, phonon density of states from given force constants (40 atoms): 3 s on 4 vCPUs (Intel Xeon).", "Together these used 144 vCPU-hours."]}}